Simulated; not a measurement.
{"formula": "MgZr5N6", "space_group": "C2/m", "property": "band gap", "method": {"name": "HSE06, without phonons or spin–orbit coupling", "program": "dft", "known_error": "In our tests HSE06 closed several narrow gaps, of up to 0.3 eV, and an optical one of 0.75 eV. A zero can also be false where the real crystal has a lower symmetry."}, "notes": ["The calculation keeps the crystal's symmetry, so it could miss a gap that needs orbitals or charges to order, or atoms to pair."], "values": {"band_gap_eV": 0.0}, "structure": {"cell": {"a": 5.576, "b": 9.67, "c": 5.575, "beta": 109.55}, "sites": [["Mg", "2a", 0, 0, 0], ["Zr", "2d", 0, 0.5, 0.5], ["Zr", "4g", 0, 0.3342, 0], ["Zr", "4h", 0, 0.1628, 0.5], ["N", "4i", 0.2463, 0, 0.7557], ["N", "8j", 0.2479, 0.1648, 0.2499]], "relaxed_in": "r²SCAN", "starting_structure": "a calculated one from the Alexandria database"}, "ground_state": {"method": "r²SCAN", "program": "dft", "energy_above_hull_meV_per_atom": 17, "band_gap_eV": 0.0, "magnetic_order": "none"}, "run_times": {"this_property": ["HSE06 single point with band energies (12 atoms, 5×5×5 k-mesh, bands at 8 k-points): 2.2 min on 16 vCPUs (AMD EPYC)."]}}